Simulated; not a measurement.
{"formula": "Y2PTe", "space_group": "P6_3/mmc", "property": "surface energy and work function", "of": {"face": "(1 0 -1 1)", "termination": "half a plane of P, with Te at 0.29 Å beneath it as cut"}, "method": {"name": "r²SCAN+rVV10 on a slab", "program": "dft", "known_error": "In our r²SCAN tests, work functions were 0.2 eV too low on average and up to 0.7 (37 faces of 16 crystals), and five elements' mean surface energies within 21% of measurement; compounds' are untested."}, "notes": ["The surface stress is rough: in our test on one face of a metal, it went from 0.8 to 1.9 N/m with the mesh and the thickness.", "The cut leaves half of one plane on each side, and a face that ends in a whole plane can have very different values.", "The cut breaks 8.4 Y–P (2.80 Å) and 6.7 Y–Te (3.13 Å) bonds per nm², for the two new faces together.", "The slab is bare and stoichiometric. A learned potential (PET-OMat) chose its cut and starting positions, from which r²SCAN+rVV10 relaxed it. A reconstruction may have been missed, and no other thickness was tried.", "The values leave out spin–orbit coupling."], "caution": "The crystal's structure or ground state is in some doubt; see the notes after the results.", "values": {"surface_energy_J_per_m2": 1.23, "work_function_eV": 3.91, "tensile_surface_stress_averaged_over_directions_N_per_m": 0.2, "outer_atoms_move_out_from_slab_middle_A": {"P": -0.14}}, "structure": {"cell": {"a": 4.099, "c": 14.135}, "sites": [["Y", "4f", "1/3", "2/3", 0.6052], ["P", "2a", 0, 0, 0], ["Te", "2c", "1/3", "2/3", 0.25]], "relaxed_in": "r²SCAN+rVV10", "starting_structure": "a guess, made by putting other elements into another crystal's structure, and relaxing or resizing it with learned potentials", "slab": {"atoms": 48, "thickness_A": 10.3, "surface_cell": {"a": 8.2, "b": 14.72, "gamma": 82.0}}}, "ground_state": {"method": "r²SCAN+rVV10", "program": "dft", "energy_above_hull_meV_per_atom": 0, "magnetic_order": "none"}, "notes_on_the_results": {"notes": ["Another cut of this face gives 1.2 J/m², as the mean of its two sides.", "The remaining notes are on the crystal's structure and ground state.", "Learned potentials relaxed some other structures of this formula and put them higher, and DFT didn't calculate them, so one may still be lower."]}, "run_times": {"this_property": ["The learned potential PET-OMat, first guess at the structure, which DFT may not use (8 atoms): 9 s on 4 vCPUs (AMD EPYC).", "The learned potential PET-OMat, screening and relaxations of candidate slabs, 3 runs (at most 112 atoms): from 18 s (1 face) to 2.5 min (13 faces) on 16 vCPUs, summing to 3.5 min.", "r²SCAN+rVV10 relaxation in a fixed cell, 4 runs (cell with vacuum, 4 steps): from 33 s (24 atoms, 27 k-points) to 3.0 min (48 atoms, 15 k-points) on 16 vCPUs, summing to 4.9 min.", "r²SCAN+rVV10 single point, 8 runs: from 28 s (16 atoms, 560 k-points) to 2.2 min (48 atoms, 28 k-points, cell with vacuum) on 16 vCPUs, summing to 7.1 min.", "Together these used 4.1 vCPU-hours.", "These runs were for 4 cuts of its faces together."]}}